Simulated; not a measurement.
{"material": "amorphous Al₅₅Hf₄₀Sr₅ oxide", "family": "amorphous high-κ oxides", "design": {"base": "Al", "second": "Hf", "second_percent": 40, "third": "Sr", "third_percent": 5, "fourth": null, "fourth_percent": 0, "nitrogen": 0}, "nominal_atomic_percent": {"Al": 20.56, "Hf": 14.95, "O": 62.62, "Sr": 1.87}, "method": "One cell of this glass, which learned potentials quenched from the melt and DFT then relaxed. One cell's values scatter about the glass's. Springs kept the hot anions from pairing. So fast a quench leaves more disorder than a real glass has, and the composition may really crystallise or unmix. VASP then calculated the cells in r²SCAN+rVV10 at one k-point, without spin. A cell counts as relaxed if no force is over 0.15 eV/Å. A learned potential proposes how the ions follow a strain or a field, and directions in which it slides are pinned. That can leave one cell's modulus a fifth too high. The moduli are Voigt's averages, an upper bound. Neighbours are counted within 1.32 times the cation's usual distance to its three nearest anions, and their means are over the cations. The mean bond length averages each kind of bond's median. The formation energy is from the elements' crystals and molecules, whose runs had their own cutoff and k-meshes, with no correction. The electrons' responses are plain r²SCAN's. The spectrum is of independent electrons on a finer mesh, with the empty bands raised by HSE06's shift. Tauc's line is fitted where α is 30,000 to 200,000 per cm, and no gap is given where it ends well below the cells' lowest transitions. The index is at 633 nm, from ε∞ in a finite field, with that spectrum's dispersion.", "check_against_measurements": {"summary": "Against measurements on dense films and bulk glasses of oxides and oxynitrides, this method's mean error, and its root-mean-square error in a change, were: density 1% low and 5% (45 cases); Young's modulus 18% low and 21% (29 cases); index 1% high and 3% (34 cases); dielectric constant κ 3% low and 37% (76 cases); Tauc gap 13% low and 23% (31 cases, and 1 with no value). Over amorphous materials of all sorts, they were 1% high and 2% for 50 bond lengths, and 1% high and 13% for 53 coordination numbers. No formation energy or thermal conductivity was compared.", "properties": {"density": {"bar": "met", "least_change_taken_as_resolved": "12%"}, "Young's modulus": {"bar": "missed, with an error in a change of 21% (23% among films), against a bar of 11% and 64% for predicting no change", "least_change_taken_as_resolved": "26%"}, "refractive index": {"bar": "missed, with an error in a change of 4.1% among films, against a bar of 3.5% and 19% for predicting no change", "least_change_taken_as_resolved": "7%"}, "dielectric constant κ": {"bar": "missed, with an error in a change of 37% (45% among films), against a bar of 15% and 90% for predicting no change", "least_change_taken_as_resolved": "57%"}, "Tauc gap": {"bar": "missed, with an error in a change of 23%, against a bar of 9% and 39% for predicting no change", "least_change_taken_as_resolved": "26%"}, "mean bond length": {"bar": "missed, with an error in a change of 2.7% among films, against a bar of 2% and 22% for predicting no change", "least_change_taken_as_resolved": "4%"}, "mean coordination number": {"bar": "missed, with an error in a change of 13% (15% among films), against a bar of 10% and 69% for predicting no change", "least_change_taken_as_resolved": "17%"}}}, "atoms_in_the_cell": {"Al": 20, "Hf": 15, "O": 62, "Sr": 2}, "density_g_per_cm3": 6.171, "youngs_modulus_gpa": 145.577, "mean_coordination": 5.297, "mean_bond_length_angstrom": 1.999, "formation_energy_ev_per_atom": -3.45, "static_dielectric_constant": 13.552, "refractive_index": 1.867, "tauc_gap_ev": 5.739, "bulk_modulus_gpa": 135.581, "shear_modulus_gpa": 55.099, "electronic_dielectric_constant": 3.407, "hse06_gap_between_levels_at_gamma_ev": 5.467, "failures": [], "structure_from_the_learned_potential": {"cubic_cell_side_angstrom": 10.576, "positions_angstrom": {"Al": [[2.966, 7.713, 1.802], [3.37, 6.736, 9.683], [9.182, 3.459, 0.11], [0.063, 1.955, 4.859], [7.697, 4.887, 8.351], [9.8, 3.449, 7.319], [3.088, 0.029, 1.748], [5.181, 9.771, 4.07], [4.216, 7.957, 6.409], [9.162, 6.291, 0.36], [10.343, 0.466, 7.283], [1.351, 5.234, 0.992], [4.91, 5.856, 3.902], [0.458, 1.15, 1.594], [3.495, 4.003, 10.315], [4.131, 1.504, 9.64], [0.193, 6.003, 3.868], [9.719, 8.329, 8.698], [4.694, 3.033, 4.912], [9.365, 6.459, 6.182]], "Hf": [[2.099, 9.546, 9.436], [0.043, 8.71, 1.566], [8.008, 7.373, 3.524], [1.524, 6.324, 7.395], [6.395, 5.493, 0.715], [6.413, 9.347, 1.318], [4.515, 0.339, 6.785], [6.325, 8.055, 8.88], [2.162, 3.053, 7.177], [7.811, 4.094, 4.799], [5.976, 2.633, 1.963], [5.172, 5.239, 7.238], [8.583, 0.777, 2.91], [2.435, 3.335, 3.205], [7.609, 9.702, 6.209]], "O": [[3.147, 4.866, 7.266], [2.114, 1.444, 2.224], [6.981, 0.816, 1.594], [8.342, 9.065, 1.92], [5.999, 3.881, 5.7], [9.323, 2.84, 5.669], [0.396, 2.046, 7.724], [3.763, 4.442, 4.295], [0.68, 4.434, 7.299], [5.29, 1.11, 8.401], [2.211, 5.337, 9.891], [10.221, 4.877, 0.501], [8.439, 7.87, 5.551], [0.22, 9.689, 8.335], [2.892, 10.474, 7.876], [1.386, 6.987, 1.359], [4.87, 6.542, 5.605], [0.367, 0.403, 5.641], [8.114, 6.29, 1.763], [3.017, 2.762, 9.043], [4.793, 2.617, 0.279], [8.566, 0.494, 7.285], [0.886, 10.228, 0.36], [5.538, 4.59, 2.255], [4.034, 6.905, 2.829], [5.992, 0.277, 5.287], [8.094, 8.689, 8.162], [6.747, 5.828, 4.047], [9.789, 7.85, 10.426], [6.216, 3.949, 8.343], [4.41, 7.151, 8.225], [1.87, 7.625, 8.946], [1.572, 2.865, 5.033], [3.839, 2.165, 6.182], [10.211, 7.586, 3.237], [10.104, 6.913, 7.763], [6.414, 9.812, 9.988], [2.181, 9.185, 2.414], [8.599, 4.901, 6.772], [10.204, 2.108, 3.16], [6.373, 8.591, 3.533], [8.899, 3.495, 8.884], [4.643, 5.406, 10.196], [7.469, 2.624, 3.472], [1.088, 4.881, 2.92], [10.377, 10.391, 2.593], [4.49, 2.238, 3.354], [7.466, 3.583, 0.681], [9.137, 5.564, 4.347], [6.759, 6.382, 7.738], [4.69, 10.149, 2.392], [3.486, 8.168, 0.168], [5.655, 9.06, 7.124], [0.516, 6.479, 5.522], [6.174, 7.51, 0.351], [8.412, 10.406, 4.537], [3.403, 0.225, 0.003], [3.904, 9.405, 5.226], [7.938, 5.798, 9.834], [2.505, 7.688, 6.408], [9.789, 1.903, 0.588], [2.583, 3.932, 1.26]], "Sr": [[1.371, 9.018, 4.799], [7.419, 1.4, 9.351]]}}, "structure_relaxed_by_dft": {"cubic_cell_side_angstrom": 10.566, "positions_angstrom": {"Al": [[2.959, 7.712, 1.803], [3.365, 6.731, 9.675], [9.179, 3.454, 0.11], [0.064, 1.957, 4.857], [7.693, 4.883, 8.343], [9.79, 3.446, 7.313], [3.088, 0.028, 1.743], [5.18, 9.766, 4.057], [4.217, 7.951, 6.396], [9.159, 6.283, 0.361], [10.333, 0.471, 7.287], [1.352, 5.223, 0.996], [4.912, 5.841, 3.891], [0.457, 1.141, 1.585], [3.495, 3.995, 10.303], [4.125, 1.498, 9.628], [0.197, 5.995, 3.87], [9.701, 8.32, 8.693], [4.688, 3.029, 4.91], [9.356, 6.452, 6.176]], "Hf": [[2.088, 9.536, 9.428], [0.027, 8.704, 1.569], [8.014, 7.371, 3.518], [1.523, 6.318, 7.384], [6.398, 5.478, 0.715], [6.414, 9.333, 1.316], [4.489, 0.337, 6.766], [6.31, 8.051, 8.875], [2.157, 3.053, 7.169], [7.802, 4.099, 4.802], [5.973, 2.623, 1.967], [5.167, 5.234, 7.232], [8.576, 0.801, 2.913], [2.432, 3.321, 3.199], [7.597, 9.697, 6.205]], "O": [[3.14, 4.863, 7.26], [2.113, 1.437, 2.219], [6.982, 0.812, 1.592], [8.344, 9.026, 1.918], [5.991, 3.88, 5.694], [9.315, 2.837, 5.668], [0.398, 2.05, 7.729], [3.762, 4.436, 4.286], [0.672, 4.434, 7.279], [5.271, 1.088, 8.386], [2.214, 5.329, 9.888], [10.216, 4.867, 0.497], [8.432, 7.867, 5.55], [0.209, 9.681, 8.337], [2.867, 10.455, 7.849], [1.381, 6.979, 1.362], [4.872, 6.531, 5.599], [0.37, 0.41, 5.646], [8.112, 6.271, 1.764], [3.013, 2.758, 9.037], [4.794, 2.61, 0.277], [8.555, 0.502, 7.278], [0.871, 10.215, 0.363], [5.532, 4.58, 2.259], [4.041, 6.901, 2.82], [5.981, 0.281, 5.278], [8.081, 8.686, 8.156], [6.745, 5.825, 4.044], [9.781, 7.841, 10.414], [6.22, 3.929, 8.335], [4.41, 7.151, 8.224], [1.87, 7.615, 8.932], [1.577, 2.859, 5.037], [3.832, 2.17, 6.181], [10.204, 7.578, 3.242], [10.087, 6.908, 7.756], [6.408, 9.807, 9.978], [2.179, 9.183, 2.415], [8.589, 4.897, 6.764], [10.21, 2.116, 3.159], [6.377, 8.593, 3.528], [8.897, 3.5, 8.877], [4.647, 5.399, 10.18], [7.47, 2.631, 3.466], [1.088, 4.875, 2.915], [10.359, 10.386, 2.595], [4.486, 2.226, 3.354], [7.461, 3.573, 0.678], [9.132, 5.565, 4.35], [6.754, 6.374, 7.733], [4.69, 10.139, 2.378], [3.478, 8.169, 0.168], [5.644, 9.054, 7.115], [0.517, 6.477, 5.519], [6.178, 7.499, 0.357], [8.409, 10.408, 4.538], [3.386, 0.227, 10.562], [3.9, 9.399, 5.211], [7.939, 5.792, 9.823], [2.509, 7.684, 6.402], [9.776, 1.898, 0.59], [2.586, 3.922, 1.261]], "Sr": [[1.366, 9.011, 4.803], [7.391, 1.424, 9.332]]}}, "run_times": ["melt and quench on the learned potential PET-MAD-S 1.6 (with VASP's single points, to correct its pressure), 6 runs (99 to 104 atoms): 2,750 to 7,902 s each on 4 vCPUs (AMD EPYC, Intel Xeon).", "r²SCAN+rVV10 relaxation in VASP, 6 runs (99 to 104 atoms): 269 to 944 s each on 16 vCPUs (AMD EPYC, Intel Xeon).", "r²SCAN response to a field in VASP, 4 runs (99 to 104 atoms): 1,015 to 1,856 s each on 16 vCPUs (AMD EPYC, Intel Xeon).", "r²SCAN+rVV10 force constants in VASP, 4 runs (99 to 104 atoms): 782 to 1,165 s each on 16 vCPUs (AMD EPYC).", "r²SCAN+rVV10 elastic constants in VASP, 6 runs (99 to 104 atoms): 1,136 to 4,214 s each on 16 vCPUs (AMD EPYC, Intel Xeon).", "HSE06 levels in VASP, 4 runs (99 to 104 atoms): 150 to 275 s each on 16 vCPUs (AMD EPYC).", "r²SCAN optical spectrum in VASP, 4 runs (99 to 104 atoms): 363 to 706 s each on 16 vCPUs (AMD EPYC, Intel Xeon)."]}